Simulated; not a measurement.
{"formula": "C12H19NO4", "space_group": "P2_1", "property": "electric field gradients and quadrupole couplings", "method": {"name": "r²SCAN+rVV10", "program": "dft", "known_error": "In our tests on 74 crystals, 83 quadrupole couplings of various elements lay typically 10% from the measured ones, and within 25% four times in five, though small ones can be far off."}, "notes": ["The gradients are for atoms at rest. Vzz is the tensor's principal value of largest size. A coupling is the size of eQVzz/h, for the isotope's tabulated quadrupole moment Q (Stone, IAEA, INDC(NDS)-0833, 2021). A site's number counts its element's sites in the structure's order.", "Our tests had no ²H, and no ¹⁴N in a molecule. Where water or a CH₃, NH₃ or NH₄ group turns, a measured coupling is an average, and can be far smaller.", "The remaining notes are on the crystal's structure and ground state.", "In a crystal of molecules, the gap in r²SCAN+rVV10 was typically 35 to 45% narrower than by G₀W₀ in our tests."], "caution": "Some of these results are doubtful; see the notes after them.", "structure": {"cell": {"a": 9.327, "b": 5.974, "c": 10.759, "beta": 101.36}, "sites": [["C", "2a", -0.0008, 0, 0.2716], ["C", "2a", 0.0679, 0.657, 0.6454], ["C", "2a", 0.1674, 0.0459, 0.9164], ["C", "2a", 0.2717, 0.4529, 0.1914], ["C", "2a", 0.2995, 0.3109, 0.0794], ["C", "2a", 0.3081, 0.093, 0.5731], ["C", "2a", 0.373, 0.8838, 0.5692], ["C", "2a", 0.3839, 0.4361, 0.9944], ["C", "2a", 0.3828, 0.2604, 0.6493], ["C", "2a", 0.4162, 0.5073, 0.2779], ["C", "2a", 0.4798, 0.7178, 0.2769], ["C", "2a", 0.4902, 0.3413, 0.3564], ["H", "2a", 0.0076, 0.8157, 0.6404], ["H", "2a", 0.0602, 0.6915, 0.4631], ["H", "2a", 0.058, 0.0051, 0.8658], ["H", "2a", 0.0905, 0.1768, 0.0668], ["H", "2a", 0.1009, 0.3662, 0.9524], ["H", "2a", 0.1796, 0.6945, 0.6966], ["H", "2a", 0.149, 0.7148, 0.2078], ["H", "2a", 0.2135, 0.9015, 0.972], ["H", "2a", 0.2003, 0.1253, 0.5169], ["H", "2a", 0.2069, 0.3503, 0.2454], ["H", "2a", 0.2338, 0.0957, 0.8484], ["H", "2a", 0.3259, 0.5882, 0.9578], ["H", "2a", 0.3168, 0.7541, 0.5077], ["H", "2a", 0.3337, 0.4249, 0.6498], ["H", "2a", 0.3587, 0.1601, 0.1177], ["H", "2a", 0.4004, 0.3341, 0.9146], ["H", "2a", 0.42, 0.8472, 0.2178], ["H", "2a", 0.4398, 0.1784, 0.361], ["H", "2a", 0.4912, 0.4816, 0.0489], ["O", "2a", 0.0195, 0.5574, 0.8445], ["O", "2a", 0.066, 0.5688, 0.5246], ["O", "2a", 0.068, 0.8292, 0.3173], ["O", "2a", 0.1913, 0.6421, 0.1399], ["N", "2a", 0.1557, 0.2329, 0.0047]], "relaxed_in": "r²SCAN+rVV10", "starting_structure": "a measured one from the Crystallography Open Database"}, "values": {"sites": {"C1": {"Vzz_1e21_V_per_m2": 4.25, "asymmetry": 0.43}, "C2": {"Vzz_1e21_V_per_m2": 3.1, "asymmetry": 0.23}, "C3": {"Vzz_1e21_V_per_m2": 3.87, "asymmetry": 0.07}, "C4": {"Vzz_1e21_V_per_m2": 2.77, "asymmetry": 0.24}, "C5": {"Vzz_1e21_V_per_m2": 3.31, "asymmetry": 0.11}, "C6": {"Vzz_1e21_V_per_m2": 3.21, "asymmetry": 0.01}, "C7": {"Vzz_1e21_V_per_m2": 3.23, "asymmetry": 0.05}, "C8": {"Vzz_1e21_V_per_m2": 0.91, "asymmetry": 0.21}, "C9": {"Vzz_1e21_V_per_m2": 3.03, "asymmetry": 0.14}, "C10": {"Vzz_1e21_V_per_m2": 2.64, "asymmetry": 0.44}, "C11": {"Vzz_1e21_V_per_m2": 2.67, "asymmetry": 0.18}, "C12": {"Vzz_1e21_V_per_m2": 2.79, "asymmetry": 0.16}, "H1": {"Vzz_1e21_V_per_m2": 2.6, "asymmetry": 0.06, "isotope": "2H", "quadrupole_coupling_size_MHz": 0.18, "highest_NQR_line_MHz": 0.138}, "H2": {"Vzz_1e21_V_per_m2": 3.34, "asymmetry": 0.15, "isotope": "2H", "quadrupole_coupling_size_MHz": 0.231, "highest_NQR_line_MHz": 0.182}, "H3": {"Vzz_1e21_V_per_m2": 2.79, "asymmetry": 0.07, "isotope": "2H", "quadrupole_coupling_size_MHz": 0.193, "highest_NQR_line_MHz": 0.148}, "H4": {"Vzz_1e21_V_per_m2": 2.29, "asymmetry": 0.07, "isotope": "2H", "quadrupole_coupling_size_MHz": 0.158, "highest_NQR_line_MHz": 0.121}, "H5": {"Vzz_1e21_V_per_m2": 2.21, "asymmetry": 0.02, "isotope": "2H", "quadrupole_coupling_size_MHz": 0.152, "highest_NQR_line_MHz": 0.115}, "H6": {"Vzz_1e21_V_per_m2": 2.62, "asymmetry": 0.08, "isotope": "2H", "quadrupole_coupling_size_MHz": 0.181, "highest_NQR_line_MHz": 0.139}, "H7": {"Vzz_1e21_V_per_m2": 2.76, "asymmetry": 0.18, "isotope": "2H", "quadrupole_coupling_size_MHz": 0.191, "highest_NQR_line_MHz": 0.152}, "H8": {"Vzz_1e21_V_per_m2": 2.7, "asymmetry": 0.09, "isotope": "2H", "quadrupole_coupling_size_MHz": 0.186, "highest_NQR_line_MHz": 0.144}, "H9": {"Vzz_1e21_V_per_m2": 2.86, "asymmetry": 0.05, "isotope": "2H", "quadrupole_coupling_size_MHz": 0.197, "highest_NQR_line_MHz": 0.15}, "H10": {"Vzz_1e21_V_per_m2": 2.53, "asymmetry": 0.05, "isotope": "2H", "quadrupole_coupling_size_MHz": 0.175, "highest_NQR_line_MHz": 0.133}, "H11": {"Vzz_1e21_V_per_m2": 2.74, "asymmetry": 0.08, "isotope": "2H", "quadrupole_coupling_size_MHz": 0.19, "highest_NQR_line_MHz": 0.146}, "H12": {"Vzz_1e21_V_per_m2": 2.81, "asymmetry": 0.03, "isotope": "2H", "quadrupole_coupling_size_MHz": 0.194, "highest_NQR_line_MHz": 0.147}, "H13": {"Vzz_1e21_V_per_m2": 2.84, "asymmetry": 0.05, "isotope": "2H", "quadrupole_coupling_size_MHz": 0.196, "highest_NQR_line_MHz": 0.15}, "H14": {"Vzz_1e21_V_per_m2": 2.89, "asymmetry": 0.05, "isotope": "2H", "quadrupole_coupling_size_MHz": 0.2, "highest_NQR_line_MHz": 0.152}, "H15": {"Vzz_1e21_V_per_m2": 2.67, "asymmetry": 0.05, "isotope": "2H", "quadrupole_coupling_size_MHz": 0.184, "highest_NQR_line_MHz": 0.141}, "H16": {"Vzz_1e21_V_per_m2": 2.8, "asymmetry": 0.04, "isotope": "2H", "quadrupole_coupling_size_MHz": 0.194, "highest_NQR_line_MHz": 0.147}, "H17": {"Vzz_1e21_V_per_m2": 2.94, "asymmetry": 0.04, "isotope": "2H", "quadrupole_coupling_size_MHz": 0.203, "highest_NQR_line_MHz": 0.155}, "H18": {"Vzz_1e21_V_per_m2": 2.84, "asymmetry": 0.07, "isotope": "2H", "quadrupole_coupling_size_MHz": 0.196, "highest_NQR_line_MHz": 0.15}, "H19": {"Vzz_1e21_V_per_m2": 2.83, "asymmetry": 0.03, "isotope": "2H", "quadrupole_coupling_size_MHz": 0.196, "highest_NQR_line_MHz": 0.149}, "O1": {"Vzz_1e21_V_per_m2": -13.0, "asymmetry": 0.64, "isotope": "17O", "quadrupole_coupling_size_MHz": 8.06, "highest_NQR_line_MHz": 2.26}, "O2": {"Vzz_1e21_V_per_m2": 16.3, "asymmetry": 0.99, "isotope": "17O", "quadrupole_coupling_size_MHz": 10.1, "highest_NQR_line_MHz": 2.68}, "O3": {"Vzz_1e21_V_per_m2": -12.0, "asymmetry": 0.49, "isotope": "17O", "quadrupole_coupling_size_MHz": 7.45, "highest_NQR_line_MHz": 2.14}, "O4": {"Vzz_1e21_V_per_m2": 16.0, "asymmetry": 0.93, "isotope": "17O", "quadrupole_coupling_size_MHz": 9.92, "highest_NQR_line_MHz": 2.65}, "N": {"Vzz_1e21_V_per_m2": 2.92, "asymmetry": 0.98, "isotope": "14N", "quadrupole_coupling_size_MHz": 1.44, "highest_NQR_line_MHz": 1.44}}}, "ground_state": {"method": "r²SCAN+rVV10", "program": "dft", "energy_above_hull_meV_per_atom": 135, "magnetic_order": "none"}, "notes_on_the_results": {"notes": ["By Löwdin's projections, N's p orbital along the axis of Vzz holds 1.21 electrons, and the two across it 1.37 each on average. These counts move charge from anions to cations, so they compare only between sites with like neighbours, and to about 0.03 electron. In our tests an imbalance of under 0.2 electron followed the gradient poorly.", "Where the asymmetry is near 1, Vzz's sign and axis say little."]}, "run_times": {"this_property": ["r²SCAN+rVV10 single point with electric field gradients (72 atoms, 72 k-points): 24 s on 16 vCPUs (AMD EPYC).", "r²SCAN+rVV10 single point (72 atoms, 72 k-points): 43 s on 16 vCPUs (AMD EPYC).", "Together these used 18 vCPU-minutes."]}}